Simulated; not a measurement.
{"material": "monolayer antimonene on Ta(110)", "family": "contacts to monolayer semiconductors", "design": {"channel": "antimonene", "contact": "Ta", "face": null}, "system": "monolayer antimonene on Ta(110)", "channel": "antimonene", "contact": "Ta", "contact_structure": "bcc", "contact_face": "(110)", "method": "One unstrained sheet on a slab of the contact, relaxed in r²SCAN+rVV10 by our DFT code, with 0.1 eV of Gaussian smearing, from a structure that the learned potential PET-MAD had chosen and relaxed. The free sheet's HSE06 band edges, with spin–orbit shifts from r²SCAN in VASP, are placed by the electrostatic potential at the sheet's innermost atoms. The values are the cells' weighted mean.", "check_against_measurements": {"summary": "Against published spectra of 18 monolayers on clean conductors (such as those of Bruix et al.), hole barriers were 0.20 eV off (root mean square, and 0.64 at worst), and the change from one channel to another 0.13 eV off, while three monolayer transistors' electron barriers (Xing et al. and Liu et al.) were 0.16 to 0.63 eV under the calculated ones. The change from one contact to another is much less sure: in those spectra it was 0.23 eV off, no better than predicting no change (0.20), and in devices, mostly of thicker flakes that were calculated as one sheet, it was 0.34 eV off against 0.42, a gain that rests on one laboratory's series, with only 5 of 14 large calculated changes measured at half their size or more. One more measured contact gave no result, as its relaxation didn't settle. A later comparison, with one spectrum each of MoSSe, WSSe, PtTe₂, phosphorene, arsenene and PbI₂ (such as that of Sakano et al.), was worse: their hole barriers were 0.38 eV off (0.73 for phosphorene), and a change of channel 0.41 eV, against 0.73 for predicting none. Beyond those, only the dichalcogenides of Mo and W, PtSe₂, InSe and GaSe were compared. The other properties, the metallic compounds and most of the other contacts weren't.", "properties": {"electron barrier": {"bar": "missed, with an error of 0.23 eV in a change of contact in spectra, against 0.20 for predicting no change, though it met the bar in devices and, over all the spectra, for a change of channel", "least_change_taken_as_resolved": "0.45 eV"}, "hole barrier": {"bar": "missed, with an error of 0.23 eV in a change of contact in spectra, against 0.20 for predicting no change, though it met the bar in devices and, over all the spectra, for a change of channel", "least_change_taken_as_resolved": "0.45 eV"}}, "failed": {"a barrier's change between two contacts, against spectra": "an error in a change of 0.23 eV, against a bar of 0.40 and 0.20 for predicting no change, though it beat that against devices"}}, "limits": "This is an ideal, clean and static contact to an undoped sheet, unlike a metal that is evaporated straight onto one. The free sheet's edges are moved rigidly, which leaves out the contact's screening of the gap and the mixing of their states. Barriers read from transistors can be far lower. Only pure Fe, Co and Ni have spin, and no charge density wave is looked for, though a contact's free top layer can relax into one. The sheet can shift one thin slab's work function by up to about 0.3 eV.", "caution": "Some of these results are doubtful; see the notes after them.", "definitions": "The electron barrier is the sheet's conduction edge less the Fermi level, and the hole barrier the Fermi level less its valence edge. The spacing is between the two facing planes of atoms. The work of separation parts the two without letting either relax.", "free_sheet": {"structure": "buckled honeycomb", "lattice_A": [4.071, 4.071], "ionisation_energy_eV": 4.9, "electron_affinity_eV": 3.431}, "values": {"electron_barrier_eV": 0.789, "hole_barrier_eV": 0.681, "work_function_of_slab_underside_eV": 4.942, "vacuum_level_change_on_adding_sheet_eV": -0.62, "rigid_work_of_separation_J_per_m2": 1.715, "spacing_between_outer_planes_A": 2.528}, "cells": [{"contact_thickness": "4 planes", "contact_strains": [0.0084, -0.012], "area_A2": 114.8, "weight": 0.5, "values": {"electron_barrier_eV": 0.789, "hole_barrier_eV": 0.68, "work_function_of_slab_underside_eV": 4.934, "vacuum_level_change_on_adding_sheet_eV": -0.613, "rigid_work_of_separation_J_per_m2": 1.701, "spacing_between_outer_planes_A": 2.525}, "largest_force_eV_per_A": 0.014, "structure_from_learned_potential": {"cell_A": [[-2.035, 10.576, 0.0], [-10.177, -3.525, 0.0], [0.0, 0.0, 25.302]], "symbols": ["Sb", "Sb", "Sb", "Sb", "Sb", "Sb", "Sb", "Sb", "Sb", "Sb", "Sb", "Sb", "Sb", "Sb", "Sb", "Sb", "Ta", "Ta", "Ta", "Ta", "Ta", "Ta", "Ta", "Ta", "Ta", "Ta", "Ta", "Ta", "Ta", "Ta", "Ta", "Ta", "Ta", "Ta", "Ta", "Ta", "Ta", "Ta", "Ta", "Ta", "Ta", "Ta", "Ta", "Ta", "Ta", "Ta", "Ta", "Ta", "Ta", "Ta", "Ta", "Ta", "Ta", "Ta", "Ta", "Ta", "Ta", "Ta", "Ta", "Ta", "Ta", "Ta", "Ta", "Ta", "Ta", "Ta", "Ta", "Ta", "Ta", "Ta", "Ta", "Ta", "Ta", "Ta", "Ta", "Ta"], "positions_A": [[-12.785, 1.214, 16.615], [-10.661, 2.31, 18.28], [-14.583, 4.715, 16.546], [-12.644, 6.056, 18.27], [-8.65, 1.263, 16.435], [-6.669, 2.382, 18.182], [-10.67, 4.713, 16.632], [-8.547, 5.791, 18.181], [-12.635, 8.339, 16.455], [-10.597, 9.541, 18.125], [-4.743, 1.114, 16.271], [-2.644, 2.275, 18.032], [-6.557, 4.67, 16.451], [-4.648, 5.915, 18.302], [-8.662, 8.245, 16.329], [-6.599, 9.345, 17.959], [-3.674, 7.756, 13.904], [-2.434, 5.176, 13.887], [-1.187, 2.596, 13.901], [-0.033, -0.044, 13.926], [-6.525, 7.523, 13.905], [-5.27, 4.979, 13.918], [-4.017, 2.421, 13.874], [-2.863, -0.23, 13.906], [-9.403, 7.216, 13.865], [-8.14, 4.671, 13.912], [-6.885, 2.122, 13.985], [-5.72, -0.477, 13.918], [-10.998, 4.451, 13.894], [-9.761, 1.875, 13.884], [-8.538, -0.734, 13.999], [-2.849, 9.166, 11.631], [-1.628, 6.58, 11.631], [-10.584, 0.47, 11.631], [-9.362, -2.115, 11.631], [-5.699, 8.931, 11.631], [-4.478, 6.346, 11.631], [-3.256, 3.76, 11.631], [-2.035, 1.175, 11.631], [-6.513, -1.88, 11.631], [-7.327, 6.11, 11.631], [-6.106, 3.525, 11.631], [-4.885, 0.94, 11.631], [-10.177, 5.875, 11.631], [-8.955, 3.29, 11.631], [-7.734, 0.705, 11.631], [0.0, 0.0, 9.226], [-10.991, 4.465, 9.226], [-9.77, 1.88, 9.226], [-8.548, -0.705, 9.226], [-2.849, -0.235, 9.226], [-3.664, 7.756, 9.226], [-2.442, 5.17, 9.226], [-1.221, 2.585, 9.226], [-5.699, -0.47, 9.226], [-6.513, 7.521, 9.226], [-5.292, 4.935, 9.226], [-4.071, 2.35, 9.226], [-9.362, 7.286, 9.226], [-8.141, 4.7, 9.226], [-6.92, 2.115, 9.226], [-9.362, -2.115, 7.0], [-10.177, 5.875, 7.0], [-8.955, 3.29, 7.0], [-7.734, 0.705, 7.0], [-2.035, 1.175, 7.0], [-2.849, 9.166, 7.0], [-1.628, 6.58, 7.0], [-10.584, 0.47, 7.0], [-4.885, 0.94, 7.0], [-5.699, 8.931, 7.0], [-4.478, 6.346, 7.0], [-3.256, 3.76, 7.0], [-6.513, -1.88, 7.0], [-7.327, 6.11, 7.0], [-6.106, 3.525, 7.0]]}, "structure_after_dft": {"cell_A": [[-2.035, 10.576, 0.0], [-10.177, -3.525, 0.0], [0.0, 0.0, 25.302]], "symbols": ["Sb", "Sb", "Sb", "Sb", "Sb", "Sb", "Sb", "Sb", "Sb", "Sb", "Sb", "Sb", "Sb", "Sb", "Sb", "Sb", "Ta", "Ta", "Ta", "Ta", "Ta", "Ta", "Ta", "Ta", "Ta", "Ta", "Ta", "Ta", "Ta", "Ta", "Ta", "Ta", "Ta", "Ta", "Ta", "Ta", "Ta", "Ta", "Ta", "Ta", "Ta", "Ta", "Ta", "Ta", "Ta", "Ta", "Ta", "Ta", "Ta", "Ta", "Ta", "Ta", "Ta", "Ta", "Ta", "Ta", "Ta", "Ta", "Ta", "Ta", "Ta", "Ta", "Ta", "Ta", "Ta", "Ta", "Ta", "Ta", "Ta", "Ta", "Ta", "Ta", "Ta", "Ta", "Ta", "Ta"], "positions_A": [[-12.966, 1.365, 16.52], [-10.866, 2.493, 18.24], [-14.913, 4.819, 16.418], [-12.928, 6.1, 18.206], [-8.869, 1.332, 16.479], [-6.818, 2.436, 18.154], [-10.95, 4.872, 16.53], [-8.859, 6.095, 18.046], [-12.874, 8.403, 16.459], [-10.838, 9.581, 18.159], [-4.864, 1.275, 16.23], [-2.807, 2.466, 18.032], [-6.829, 4.791, 16.461], [-4.851, 5.978, 18.197], [-8.853, 8.48, 16.239], [-6.808, 9.546, 17.954], [-3.681, 7.767, 13.882], [-2.45, 5.157, 13.79], [-1.194, 2.575, 13.897], [-0.028, -0.025, 13.918], [-6.531, 7.528, 13.907], [-5.283, 4.974, 13.924], [-4.027, 2.415, 13.835], [-2.867, -0.222, 13.906], [-9.392, 7.216, 13.83], [-8.118, 4.681, 13.893], [-6.914, 2.123, 14.015], [-5.725, -0.459, 13.901], [-10.985, 4.48, 13.79], [-9.762, 1.875, 13.88], [-8.553, -0.715, 14.009], [-2.849, 9.166, 11.607], [-1.628, 6.58, 11.607], [-10.584, 0.47, 11.607], [-9.362, -2.115, 11.607], [-5.699, 8.931, 11.607], [-4.478, 6.346, 11.607], [-3.256, 3.76, 11.607], [-2.035, 1.175, 11.607], [-6.513, -1.88, 11.607], [-7.327, 6.11, 11.607], [-6.106, 3.525, 11.607], [-4.885, 0.94, 11.607], [-10.177, 5.875, 11.607], [-8.955, 3.29, 11.607], [-7.734, 0.705, 11.607], [0.0, 0.0, 9.276], [-10.991, 4.465, 9.276], [-9.77, 1.88, 9.276], [-8.548, -0.705, 9.276], [-2.849, -0.235, 9.276], [-3.664, 7.756, 9.276], [-2.442, 5.17, 9.276], [-1.221, 2.585, 9.276], [-5.699, -0.47, 9.276], [-6.513, 7.521, 9.276], [-5.292, 4.935, 9.276], [-4.071, 2.35, 9.276], [-9.362, 7.286, 9.276], [-8.141, 4.7, 9.276], [-6.92, 2.115, 9.276], [-9.362, -2.115, 7.042], [-10.177, 5.875, 7.042], [-8.955, 3.29, 7.042], [-7.734, 0.705, 7.042], [-2.035, 1.175, 7.042], [-2.849, 9.166, 7.042], [-1.628, 6.58, 7.042], [-10.584, 0.47, 7.042], [-4.885, 0.94, 7.042], [-5.699, 8.931, 7.042], [-4.478, 6.346, 7.042], [-3.256, 3.76, 7.042], [-6.513, -1.88, 7.042], [-7.327, 6.11, 7.042], [-6.106, 3.525, 7.042]]}}, {"contact_thickness": "5 planes", "contact_strains": [0.0084, -0.012], "area_A2": 114.8, "weight": 0.5, "values": {"electron_barrier_eV": 0.788, "hole_barrier_eV": 0.681, "work_function_of_slab_underside_eV": 4.95, "vacuum_level_change_on_adding_sheet_eV": -0.628, "rigid_work_of_separation_J_per_m2": 1.73, "spacing_between_outer_planes_A": 2.53}, "largest_force_eV_per_A": 0.018, "structure_from_learned_potential": {"cell_A": [[-2.035, 10.576, 0.0], [-10.177, -3.525, 0.0], [0.0, 0.0, 27.659]], "symbols": ["Sb", "Sb", "Sb", "Sb", "Sb", "Sb", "Sb", "Sb", "Sb", "Sb", "Sb", "Sb", "Sb", "Sb", "Sb", "Sb", "Ta", "Ta", "Ta", "Ta", "Ta", "Ta", "Ta", "Ta", "Ta", "Ta", "Ta", "Ta", "Ta", "Ta", "Ta", "Ta", "Ta", "Ta", "Ta", "Ta", "Ta", "Ta", "Ta", "Ta", "Ta", "Ta", "Ta", "Ta", "Ta", "Ta", "Ta", "Ta", "Ta", "Ta", "Ta", "Ta", "Ta", "Ta", "Ta", "Ta", "Ta", "Ta", "Ta", "Ta", "Ta", "Ta", "Ta", "Ta", "Ta", "Ta", "Ta", "Ta", "Ta", "Ta", "Ta", "Ta", "Ta", "Ta", "Ta", "Ta", "Ta", "Ta", "Ta", "Ta", "Ta", "Ta", "Ta", "Ta", "Ta", "Ta", "Ta", "Ta", "Ta", "Ta", "Ta"], "positions_A": [[-12.78, 1.231, 18.972], [-10.647, 2.324, 20.625], [-14.586, 4.723, 18.892], [-12.654, 6.068, 20.62], [-8.641, 1.27, 18.782], [-6.662, 2.384, 20.536], [-10.677, 4.731, 18.979], [-8.552, 5.815, 20.518], [-12.631, 8.35, 18.807], [-10.596, 9.553, 20.479], [-4.738, 1.124, 18.63], [-2.637, 2.289, 20.386], [-6.552, 4.679, 18.809], [-4.646, 5.931, 20.659], [-8.659, 8.269, 18.677], [-6.592, 9.356, 20.315], [-3.673, 7.755, 16.252], [-2.439, 5.174, 16.237], [-1.19, 2.597, 16.251], [-0.03, -0.042, 16.277], [-6.524, 7.522, 16.253], [-5.274, 4.975, 16.269], [-4.02, 2.42, 16.224], [-2.859, -0.229, 16.254], [-9.401, 7.218, 16.216], [-8.141, 4.671, 16.262], [-6.888, 2.121, 16.335], [-5.717, -0.474, 16.27], [-10.999, 4.453, 16.242], [-9.767, 1.876, 16.232], [-8.536, -0.732, 16.346], [-2.849, 9.166, 13.986], [-1.628, 6.58, 13.986], [-10.584, 0.47, 13.986], [-9.362, -2.115, 13.986], [-5.699, 8.931, 13.986], [-4.478, 6.346, 13.986], [-3.256, 3.76, 13.986], [-2.035, 1.175, 13.986], [-6.513, -1.88, 13.986], [-7.327, 6.11, 13.986], [-6.106, 3.525, 13.986], [-4.885, 0.94, 13.986], [-10.177, 5.875, 13.986], [-8.955, 3.29, 13.986], [-7.734, 0.705, 13.986], [0.0, 0.0, 11.612], [-10.991, 4.465, 11.612], [-9.77, 1.88, 11.612], [-8.548, -0.705, 11.612], [-2.849, -0.235, 11.612], [-3.664, 7.756, 11.612], [-2.442, 5.17, 11.612], [-1.221, 2.585, 11.612], [-5.699, -0.47, 11.612], [-6.513, 7.521, 11.612], [-5.292, 4.935, 11.612], [-4.071, 2.35, 11.612], [-9.362, 7.286, 11.612], [-8.141, 4.7, 11.612], [-6.92, 2.115, 11.612], [-9.362, -2.115, 9.221], [-10.177, 5.875, 9.221], [-8.955, 3.29, 9.221], [-7.734, 0.705, 9.221], [-2.035, 1.175, 9.221], [-2.849, 9.166, 9.221], [-1.628, 6.58, 9.221], [-10.584, 0.47, 9.221], [-4.885, 0.94, 9.221], [-5.699, 8.931, 9.221], [-4.478, 6.346, 9.221], [-3.256, 3.76, 9.221], [-6.513, -1.88, 9.221], [-7.327, 6.11, 9.221], [-6.106, 3.525, 9.221], [-8.548, -0.705, 7.0], [-9.362, 7.286, 7.0], [-8.141, 4.7, 7.0], [-6.92, 2.115, 7.0], [-1.221, 2.585, 7.0], [0.0, 0.0, 7.0], [-10.991, 4.465, 7.0], [-9.77, 1.88, 7.0], [-4.071, 2.35, 7.0], [-2.849, -0.235, 7.0], [-3.664, 7.756, 7.0], [-2.442, 5.17, 7.0], [-5.699, -0.47, 7.0], [-6.513, 7.521, 7.0], [-5.292, 4.935, 7.0]]}, "structure_after_dft": {"cell_A": [[-2.035, 10.576, 0.0], [-10.177, -3.525, 0.0], [0.0, 0.0, 27.659]], "symbols": ["Sb", "Sb", "Sb", "Sb", "Sb", "Sb", "Sb", "Sb", "Sb", "Sb", "Sb", "Sb", "Sb", "Sb", "Sb", "Sb", "Ta", "Ta", "Ta", "Ta", "Ta", "Ta", "Ta", "Ta", "Ta", "Ta", "Ta", "Ta", "Ta", "Ta", "Ta", "Ta", "Ta", "Ta", "Ta", "Ta", "Ta", "Ta", "Ta", "Ta", "Ta", "Ta", "Ta", "Ta", "Ta", "Ta", "Ta", "Ta", "Ta", "Ta", "Ta", "Ta", "Ta", "Ta", "Ta", "Ta", "Ta", "Ta", "Ta", "Ta", "Ta", "Ta", "Ta", "Ta", "Ta", "Ta", "Ta", "Ta", "Ta", "Ta", "Ta", "Ta", "Ta", "Ta", "Ta", "Ta", "Ta", "Ta", "Ta", "Ta", "Ta", "Ta", "Ta", "Ta", "Ta", "Ta", "Ta", "Ta", "Ta", "Ta", "Ta"], "positions_A": [[-12.952, 1.377, 18.869], [-10.88, 2.512, 20.607], [-14.894, 4.824, 18.76], [-12.907, 6.115, 20.549], [-8.888, 1.354, 18.825], [-6.823, 2.454, 20.483], [-10.942, 4.87, 18.875], [-8.858, 6.102, 20.394], [-12.881, 8.41, 18.786], [-10.843, 9.593, 20.49], [-4.862, 1.308, 18.582], [-2.794, 2.48, 20.386], [-6.828, 4.818, 18.79], [-4.842, 5.975, 20.541], [-8.868, 8.482, 18.582], [-6.808, 9.559, 20.271], [-3.673, 7.761, 16.224], [-2.451, 5.164, 16.138], [-1.203, 2.585, 16.225], [-0.022, -0.018, 16.251], [-6.525, 7.524, 16.246], [-5.287, 4.963, 16.256], [-4.039, 2.402, 16.163], [-2.859, -0.226, 16.245], [-9.389, 7.232, 16.16], [-8.132, 4.684, 16.223], [-6.919, 2.119, 16.347], [-5.722, -0.457, 16.243], [-10.991, 4.477, 16.139], [-9.766, 1.878, 16.221], [-8.551, -0.707, 16.343], [-2.849, 9.166, 13.948], [-1.628, 6.58, 13.948], [-10.584, 0.47, 13.948], [-9.362, -2.115, 13.948], [-5.699, 8.931, 13.948], [-4.478, 6.346, 13.948], [-3.256, 3.76, 13.948], [-2.035, 1.175, 13.948], [-6.513, -1.88, 13.948], [-7.327, 6.11, 13.948], [-6.106, 3.525, 13.948], [-4.885, 0.94, 13.948], [-10.177, 5.875, 13.948], [-8.955, 3.29, 13.948], [-7.734, 0.705, 13.948], [0.0, 0.0, 11.621], [-10.991, 4.465, 11.621], [-9.77, 1.88, 11.621], [-8.548, -0.705, 11.621], [-2.849, -0.235, 11.621], [-3.664, 7.756, 11.621], [-2.442, 5.17, 11.621], [-1.221, 2.585, 11.621], [-5.699, -0.47, 11.621], [-6.513, 7.521, 11.621], [-5.292, 4.935, 11.621], [-4.071, 2.35, 11.621], [-9.362, 7.286, 11.621], [-8.141, 4.7, 11.621], [-6.92, 2.115, 11.621], [-9.362, -2.115, 9.283], [-10.177, 5.875, 9.283], [-8.955, 3.29, 9.283], [-7.734, 0.705, 9.283], [-2.035, 1.175, 9.283], [-2.849, 9.166, 9.283], [-1.628, 6.58, 9.283], [-10.584, 0.47, 9.283], [-4.885, 0.94, 9.283], [-5.699, 8.931, 9.283], [-4.478, 6.346, 9.283], [-3.256, 3.76, 9.283], [-6.513, -1.88, 9.283], [-7.327, 6.11, 9.283], [-6.106, 3.525, 9.283], [-8.548, -0.705, 7.057], [-9.362, 7.286, 7.057], [-8.141, 4.7, 7.057], [-6.92, 2.115, 7.057], [-1.221, 2.585, 7.057], [0.0, 0.0, 7.057], [-10.991, 4.465, 7.057], [-9.77, 1.88, 7.057], [-4.071, 2.35, 7.057], [-2.849, -0.235, 7.057], [-3.664, 7.756, 7.057], [-2.442, 5.17, 7.057], [-5.699, -0.47, 7.057], [-6.513, 7.521, 7.057], [-5.292, 4.935, 7.057]]}}], "notes_on_the_results": {"notes": ["the sheet is chemically bound, by over 1 J/m², so mixed states may lie in its gap, and the barriers only say where the free sheet's edges would lie"]}, "run_times": ["starting structure from the learned potential PET-MAD, 2 runs (76 to 91 atoms): 54 to 80 s each on 16 vCPUs (AMD EPYC).", "r²SCAN+rVV10 relaxation in our DFT code, 2 runs (76 to 91 atoms): 950 to 1,236 s each on 16 vCPUs (AMD EPYC).", "r²SCAN+rVV10 single point in our DFT code, 2 runs (76 to 91 atoms): 74 to 156 s each on 60 vCPUs (AMD EPYC).", "r²SCAN+rVV10 single points on the whole and its two parts in our DFT code, 2 runs (76 to 91 atoms): 306 to 391 s each on 16 vCPUs (AMD EPYC, Intel Xeon)."]}